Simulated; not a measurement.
{"formula": "Bi(TeO3)I", "space_group": "P2_1/c", "property": "electric field gradients and quadrupole couplings", "method": {"name": "r²SCAN+rVV10", "program": "dft", "known_error": "In our tests on 74 crystals, 83 quadrupole couplings of various elements lay typically 10% from the measured ones, and within 25% four times in five, though small ones can be far off."}, "notes": ["The gradients are for atoms at rest. Vzz is the tensor's principal value of largest size. A coupling is the size of eQVzz/h, for the isotope's tabulated quadrupole moment Q (Stone, IAEA, INDC(NDS)-0833, 2021, and for Bi arXiv:2503.19488). A site's number counts its element's sites in the structure's order. The gradients are calculated with harder PAW data than usual, which can change the gradients at elements other than Bi by about a tenth.", "Spin–orbit coupling is left out, which can move the gradients at and beside Bi, Te and I. In our tests it moved some heavy elements' by next to nothing, and Bi's in Bi₂Se₃ by over half.", "The remaining notes are on the crystal's structure and ground state.", "Without spin–orbit coupling, a wide gap in r²SCAN+rVV10 of an oxide of Bi is typically within about 10% of the measured edge of absorption.", "With spin–orbit coupling a gap in r²SCAN+rVV10 is usually too narrow, so it needn't be nearer the real one than the gap without."], "caution": "The crystal's structure or ground state is in some doubt; see the notes after the results.", "values": {"sites": {"Bi": {"Vzz_1e21_V_per_m2": 16.7, "asymmetry": 0.68, "Vzz_axis": "towards a neighbouring O", "isotope": "209Bi", "quadrupole_coupling_size_MHz": 171, "highest_NQR_line_MHz": 27.4}, "Te": {"Vzz_1e21_V_per_m2": -48.9, "asymmetry": 0.22}, "I": {"Vzz_1e21_V_per_m2": 20.2, "asymmetry": 0.72, "isotope": "127I", "quadrupole_coupling_size_MHz": 336, "highest_NQR_line_MHz": 93.1}, "O1": {"Vzz_1e21_V_per_m2": 9.27, "asymmetry": 0.76, "isotope": "17O", "quadrupole_coupling_size_MHz": 5.74, "highest_NQR_line_MHz": 1.58}, "O2": {"Vzz_1e21_V_per_m2": 10.9, "asymmetry": 0.71, "isotope": "17O", "quadrupole_coupling_size_MHz": 6.73, "highest_NQR_line_MHz": 1.87}, "O3": {"Vzz_1e21_V_per_m2": 10.1, "asymmetry": 0.75, "isotope": "17O", "quadrupole_coupling_size_MHz": 6.27, "highest_NQR_line_MHz": 1.73}}}, "structure": {"cell": {"a": 9.074, "b": 7.078, "c": 8.014, "beta": 104.23}, "sites": [["Bi", "4e", 0.0951, 0.1265, 0.328], ["Te", "4e", 0.2371, 0.6784, 0.507], ["I", "4e", 0.3705, 0.1636, 0.6474], ["O", "4e", 0.0696, 0.6473, 0.9721], ["O", "4e", 0.1084, 0.0029, 0.8748], ["O", "4e", 0.2093, 0.6202, 0.7273]], "relaxed_in": "r²SCAN+rVV10", "starting_structure": "a calculated one from the Materials Project"}, "ground_state": {"method": "r²SCAN+rVV10", "program": "dft", "energy_above_hull_meV_per_atom": 0, "magnetic_order": "none"}, "notes_on_the_results": {"notes": ["By Löwdin's projections, Bi's p orbital along the axis of Vzz holds 0.53 electrons, and the two across it 0.58 each on average. These counts move charge from anions to cations, so they compare only between sites with like neighbours, and to about 0.03 electron. In our tests an imbalance of under 0.2 electron followed the gradient poorly.", "The remaining notes are on the crystal's structure and ground state.", "Learned potentials relaxed some other structures of this formula and put them higher, and DFT didn't calculate them, so one may still be lower.", "The ground state's band edges weren't searched for again with spin–orbit coupling, so its gap with that may be too wide."]}, "run_times": {"this_property": ["r²SCAN+rVV10 single point with electric field gradients (24 atoms, 90 k-points, 800 eV cutoff): 56 s on 16 vCPUs (AMD EPYC).", "r²SCAN+rVV10 single point (24 atoms, 90 k-points): 34 s on 16 vCPUs (AMD EPYC).", "Together these used 24 vCPU-minutes."]}}